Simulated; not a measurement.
{"material": "amorphous SiO₂/largely crystalline HfO₂ with an oxide layer of 75% Dy and 25% Al", "family": "dipole layers between amorphous silica and largely crystalline hafnia", "design": {"dopant": "Dy", "codopant": "Al", "share": 25}, "added_cations_1e14_per_cm2": {"Al": 1.81, "Dy": 5.44}, "method": "Learned potentials made this structure. NEP89 quenched the two films, and PET-MAD relaxed them, and then, with every mass set to 25 u, melted the middle of the stack at 5000 K, held it at 3200 K for 4.5 ps, cooled it to 1400 K in 9 ps and then to 100 K, and relaxed it. r²SCAN in our DFT code at 500 eV (PAW, Γ point, dipole correction) then relaxed it for up to 12 steps, towards 0.12 eV/Å. Atoms tagged 0 stayed where the potentials put them, and those tagged 2 moved as one body. The undoped stacks' and crystalline oxides' values were calculated beforehand in our DFT code, with the same PAW files. A threshold shift is the vacuum step of a blank, which is the same stack with a layer of HfO₂, less this stack's. The learned potential is poor for open 4f shells, so it melted Y in place of Dy, and only the DFT relaxation tells the two apart. There Dy is trivalent, with its 4f electrons held in the core, so their levels are left out of the gap.", "check_against_measurements": "This method missed its check: for six elements, differences between mean shifts were 0.32 V off, where 0.25 was allowed and predicting no change gives 0.44. That supports a large change's direction, and not its size. The other quantities are unchecked. Measured with Al alone, in other stacks: +40 mV for each 10¹⁴/cm² (Suarez-Segovia et al., IEEE Electron Device Letters), and +0.12 V for 0.56 nm of its oxide (Zheng et al., IEEE Transactions on Electron Devices, 2022). Measured with Dy alone, in other stacks: about −0.25 V from a 1 nm cap, of which an unknown share reached the interface (Van Elshocht et al., Journal of Vacuum Science and Technology B 27, 209, 2009).", "limits": "There is no silicon channel, gate metal or fixed charge, and the layer was put at the interface by hand. The potentials have no explicit long-range electrostatics. PET-MAD's energies favour large dipoles more than r²SCAN's do, so it probably exaggerates differences between layers. The slab's free faces can set its gap. The melt's height is fixed by an assumed volume for each oxide, which the added thickness mostly repeats.", "note": "This is one small glass. Its step scatters from glass to glass by 0.6 to 1.2 V, depending on the layer, so only the mean of many is a prediction. A state's shares are as our DFT code divides it among the atoms, and another division would give other shares.", "caution": "Some of these results are doubtful; see the notes after them.", "zero_of_the_shifts": "The blank only adds HfO₂ to HfO₂, which should shift nothing, yet its vacuum step lies 0.26 ± 0.05 V from that of the stack with no layer, for an unknown cause. So the zero of these shifts is unsure by about that much, and those from the blank were mostly more negative than the measured ones.", "threshold_shift_of_all_cells_V": {"mean": -0.287, "standard_error": 0.082, "cells": 128, "mean_from_the_stack_with_no_layer": -0.023}, "r2SCAN": {"vacuum_step_hafnia_less_silica_eV": -1.224, "slab_gap_eV": 3.768, "highest_filled_state_shares": {"O": 0.95, "Si": 0.01, "Hf": 0.0, "Dy": 0.01, "Al": 0.02}, "lowest_empty_state_shares": {"O": 0.39, "Si": 0.0, "Hf": 0.61, "Dy": 0.0, "Al": 0.0}, "threshold_shift_V": -0.115, "largest_force_left_eV_per_angstrom": 0.482, "dopants": {"Al": {"effective_coordination_number": 4.33, "oxygen_bond_angstrom": 1.82, "share_of_its_oxygens_on_Si": 0.57, "share_of_its_oxygens_on_Hf": 0.29}, "Dy": {"effective_coordination_number": 5.82, "oxygen_bond_angstrom": 2.318, "share_of_its_oxygens_on_Si": 0.57, "share_of_its_oxygens_on_Hf": 0.46}}, "Si_O_Si_bridges": 41, "oxygens_on_one_Si": 14, "O_O_bonds": 0}, "structure_from_the_learned_potentials": {"cell_angstrom": [10.5, 10.5, 29.0], "elements": "O Si O O O O Si O O O Si O O O Si O O Si O Si O Si O O O Si O Si Si O Si Si O O O O Si O O O O O Si O O O O O Si Si Si Si O O O O O O O O Si O O Si Si Si O O Si O Si O Hf O O O Hf Hf Hf O O O Hf Hf O O O Hf Hf O O Hf O O O O Hf O O Hf Hf Hf O O O O O O Hf O Hf O O O O O Hf O Hf Hf O Hf O Hf O O O O O O Hf O Hf O O O O O Hf Hf O O O O O Dy O O Dy O O O Dy Dy O Al Dy O O O Al O Dy O", "tags": "10101111011001011011101010001011110111000010000100101010010000010110110022222221112212211212111112211222112221112121212121212121221122121211121111111111111111111111", "positions_angstrom": [[8.527, 1.951, 11.104], [9.276, 6.598, 8.736], [1.311, 9.444, 10.302], [2.996, 5.014, 5.019], [0.704, 5.151, 11.976], [6.688, 0.228, 11.039], [8.121, 3.81, 16.394], [9.929, 7.374, 12.627], [1.563, 6.036, 6.75], [9.116, 6.224, 10.318], [0.11, 10.484, 10.601], [9.256, 2.443, 7.304], [2.486, 1.594, 8.744], [7.185, 4.581, 15.329], [8.118, 1.306, 7.193], [9.159, 10.27, 9.864], [5.423, 10.098, 13.378], [5.619, 5.34, 8.29], [3.469, 9.807, 11.657], [2.974, 9.169, 10.25], [6.606, 0.198, 19.386], [3.418, 9.474, 7.273], [5.42, 2.054, 12.596], [8.483, 7.932, 8.218], [3.104, 1.068, 13.604], [4.455, 5.193, 5.722], [5.246, 6.572, 5.36], [1.819, 4.564, 6.087], [6.288, 0.732, 12.562], [4.248, 5.209, 7.38], [3.781, 10.11, 13.247], [1.476, 2.561, 9.539], [3.892, 7.967, 17.983], [8.743, 5.031, 12.632], [0.328, 7.123, 8.683], [5.552, 7.073, 11.812], [9.394, 7.568, 14.219], [2.276, 3.473, 10.587], [0.644, 3.569, 8.591], [4.739, 2.2, 7.436], [10.146, 8.079, 6.309], [4.772, 8.794, 6.698], [9.746, 5.966, 11.813], [6.522, 4.073, 7.771], [7.016, 1.912, 6.159], [3.622, 9.763, 8.876], [6.17, 6.789, 7.818], [7.807, 0.885, 13.38], [5.922, 2.996, 6.68], [5.887, 7.631, 6.445], [7.877, 0.808, 10.086], [8.675, 8.676, 6.792], [10.177, 0.114, 12.218], [8.685, 10.321, 6.841], [0.549, 1.506, 10.308], [0.257, 4.085, 5.984], [2.465, 3.141, 6.608], [5.197, 4.503, 13.5], [2.119, 8.528, 7.126], [7.323, 1.287, 8.608], [10.026, 3.853, 7.437], [3.101, 0.407, 6.54], [5.366, 3.873, 5.42], [4.421, 6.502, 10.869], [0.922, 7.451, 7.189], [9.156, 1.473, 12.536], [10.153, 2.356, 13.385], [9.201, 5.213, 7.838], [2.217, 4.505, 11.813], [5.177, 5.452, 9.823], [3.167, 1.871, 7.288], [7.318, 8.254, 5.955], [9.716, 2.426, 22.451], [8.361, 9.43, 23.912], [3.11, 5.926, 23.921], [8.361, 5.926, 23.913], [9.729, 5.925, 22.444], [7.059, 4.174, 23.55], [9.728, 9.427, 22.443], [9.472, 5.88, 20.292], [1.472, 0.706, 18.133], [4.28, 9.394, 20.271], [1.814, 7.676, 23.551], [7.066, 7.677, 23.543], [1.789, 2.297, 20.226], [8.302, 0.69, 21.961], [5.911, 2.428, 23.979], [0.334, 2.12, 17.258], [8.35, 7.574, 19.833], [3.052, 4.169, 21.97], [10.307, 0.904, 15.743], [1.806, 0.678, 23.558], [8.33, 4.745, 17.718], [4.528, 2.411, 20.349], [7.55, 2.251, 16.531], [1.257, 8.258, 17.061], [5.403, 9.289, 18.476], [0.658, 2.426, 23.981], [5.581, 4.174, 22.166], [6.009, 1.658, 17.887], [5.068, 4.226, 19.65], [4.476, 5.927, 22.449], [0.333, 4.174, 22.168], [5.921, 5.932, 23.971], [9.334, 0.464, 18.063], [0.236, 3.913, 18.515], [3.065, 7.678, 21.967], [5.58, 0.68, 22.167], [4.464, 2.428, 22.458], [9.497, 2.461, 20.388], [2.912, 0.718, 19.766], [4.219, 5.986, 20.356], [5.922, 9.425, 23.973], [2.959, 9.095, 14.258], [5.591, 7.678, 22.155], [7.24, 2.553, 19.257], [7.059, 0.679, 23.55], [5.241, 3.56, 17.728], [4.476, 9.428, 22.451], [0.362, 9.424, 18.396], [3.102, 2.429, 23.939], [2.982, 7.577, 19.812], [8.303, 4.167, 21.962], [8.448, 4.168, 19.692], [0.669, 5.93, 23.975], [6.363, 10.296, 16.86], [3.11, 9.429, 23.923], [1.739, 2.862, 16.1], [0.332, 0.681, 22.168], [3.051, 0.69, 21.972], [3.246, 4.068, 16.744], [1.748, 9.316, 19.831], [1.808, 4.174, 23.557], [8.353, 2.428, 23.93], [6.672, 7.904, 18.985], [0.343, 7.677, 22.158], [4.403, 2.989, 15.357], [8.316, 7.679, 21.957], [8.395, 0.818, 19.864], [1.557, 4.198, 20.01], [9.339, 9.419, 20.264], [0.668, 9.424, 23.974], [1.532, 6.298, 19.389], [6.8, 5.203, 19.916], [4.239, 0.668, 18.224], [3.002, 7.446, 16.023], [7.79, 7.5, 14.278], [4.431, 5.631, 16.022], [6.81, 5.929, 13.112], [3.446, 7.623, 10.169], [2.484, 3.719, 13.218], [3.085, 4.208, 18.747], [0.053, 6.088, 17.394], [0.442, 4.242, 14.366], [3.304, 5.635, 11.653], [4.115, 2.824, 13.563], [8.269, 0.049, 15.773], [9.467, 7.842, 18.211], [10.124, 6.362, 15.081], [9.685, 3.602, 15.989], [5.454, 4.435, 15.214], [1.869, 5.516, 16.222], [0.986, 0.101, 14.208], [9.837, 9.083, 14.702]]}, "structure_after_r2SCAN": {"cell_angstrom": [10.5, 10.5, 29.0], "elements": "O Si O O O O Si O O O Si O O O Si O O Si O Si O Si O O O Si O Si Si O Si Si O O O O Si O O O O O Si O O O O O Si Si Si Si O O O O O O O O Si O O Si Si Si O O Si O Si O Hf O O O Hf Hf Hf O O O Hf Hf O O O Hf Hf O O Hf O O O O Hf O O Hf Hf Hf O O O O O O Hf O Hf O O O O O Hf O Hf Hf O Hf O Hf O O O O O O Hf O Hf O O O O O Hf Hf O O O O O Dy O O Dy O O O Dy Dy O Al Dy O O O Al O Dy O", "tags": "10101111011001011011101010001011110111000010000100101010010000010110110022222221112212211212111112211222112221112121212121212121221122121211121111111111111111111111", "positions_angstrom": [[8.427, 1.871, 11.053], [9.276, 6.598, 8.736], [1.282, 9.415, 10.214], [2.996, 5.014, 5.019], [0.622, 5.195, 11.834], [6.671, 0.011, 10.922], [7.738, 3.728, 16.061], [9.88, 7.51, 12.438], [1.563, 6.036, 6.75], [9.009, 6.204, 10.28], [0.094, 10.453, 10.57], [9.256, 2.443, 7.304], [2.486, 1.594, 8.744], [6.792, 4.626, 15.089], [8.118, 1.306, 7.193], [9.168, 10.242, 9.777], [5.29, 10.014, 13.313], [5.619, 5.34, 8.29], [3.425, 9.633, 11.608], [2.928, 9.094, 10.187], [5.924, 0.06, 18.782], [3.418, 9.474, 7.273], [5.297, 1.884, 12.275], [8.483, 7.932, 8.218], [2.974, 1.003, 13.384], [4.455, 5.193, 5.722], [5.246, 6.572, 5.36], [1.819, 4.564, 6.087], [6.159, 0.562, 12.394], [4.248, 5.209, 7.38], [3.624, 10.0, 13.187], [1.464, 2.546, 9.536], [3.42, 7.662, 17.382], [8.745, 5.153, 12.694], [0.328, 7.123, 8.683], [5.471, 7.043, 11.824], [9.451, 7.699, 14.054], [2.285, 3.502, 10.528], [0.644, 3.569, 8.591], [4.739, 2.2, 7.436], [10.146, 8.079, 6.309], [4.772, 8.794, 6.698], [9.695, 6.051, 11.746], [6.522, 4.073, 7.771], [7.016, 1.912, 6.159], [3.622, 9.763, 8.876], [6.17, 6.789, 7.818], [7.67, 0.741, 13.239], [5.922, 2.996, 6.68], [5.887, 7.631, 6.445], [7.849, 0.708, 10.039], [8.675, 8.676, 6.792], [10.1, 0.042, 12.159], [8.685, 10.321, 6.841], [0.542, 1.49, 10.308], [0.257, 4.085, 5.984], [2.465, 3.141, 6.608], [5.054, 4.327, 13.209], [2.119, 8.528, 7.126], [7.323, 1.287, 8.608], [10.026, 3.853, 7.437], [3.101, 0.407, 6.54], [5.366, 3.873, 5.42], [4.363, 6.479, 10.841], [0.922, 7.451, 7.189], [9.06, 1.347, 12.464], [10.049, 2.295, 13.243], [9.201, 5.213, 7.838], [2.141, 4.529, 11.752], [5.153, 5.43, 9.821], [3.167, 1.871, 7.288], [7.318, 8.254, 5.955], [9.064, 2.047, 21.893], [7.71, 9.05, 23.354], [2.459, 5.546, 23.364], [7.709, 5.546, 23.355], [9.077, 5.545, 21.887], [6.408, 3.794, 22.993], [9.077, 9.048, 21.885], [8.938, 5.512, 19.814], [0.958, -0.089, 17.41], [3.679, 9.065, 19.635], [1.162, 7.296, 22.994], [6.414, 7.297, 22.985], [1.03, 1.76, 19.144], [7.651, 0.31, 21.403], [5.26, 2.049, 23.422], [-0.084, 1.683, 17.232], [7.508, 6.956, 19.297], [2.401, 3.789, 21.412], [9.647, 1.008, 15.517], [1.155, 0.298, 23.001], [7.813, 4.614, 17.421], [3.791, 2.15, 19.828], [7.149, 2.202, 16.202], [0.929, 7.465, 17.322], [4.81, 9.096, 17.77], [0.007, 2.047, 23.423], [4.93, 3.794, 21.609], [5.479, 1.509, 17.29], [4.679, 3.948, 19.195], [3.825, 5.547, 21.891], [-0.319, 3.794, 21.61], [5.269, 5.552, 23.413], [8.837, 0.077, 17.678], [-0.396, 3.583, 18.263], [2.413, 7.299, 21.409], [4.929, 0.301, 21.609], [3.813, 2.048, 21.9], [8.854, 1.986, 19.817], [2.343, 0.261, 19.128], [3.672, 5.656, 19.793], [5.27, 9.045, 23.415], [2.774, 9.05, 14.221], [4.94, 7.298, 21.597], [6.429, 2.475, 18.929], [6.408, 0.3, 22.992], [4.816, 3.495, 17.235], [3.824, 9.048, 21.893], [-0.316, 8.904, 18.127], [2.451, 2.05, 23.382], [2.342, 7.262, 19.131], [7.652, 3.788, 21.405], [7.983, 3.796, 19.254], [0.018, 5.55, 23.418], [5.883, 10.19, 16.3], [2.458, 9.05, 23.365], [1.413, 2.187, 15.924], [-0.319, 0.301, 21.61], [2.4, 0.31, 21.414], [2.797, 3.651, 16.283], [1.119, 8.952, 19.524], [1.156, 3.794, 23.0], [7.701, 2.049, 23.372], [6.1, 7.79, 18.276], [-0.308, 7.297, 21.6], [4.216, 2.709, 15.025], [7.664, 7.299, 21.4], [7.732, 0.369, 19.364], [1.198, 3.792, 19.561], [8.691, 9.052, 19.766], [0.017, 9.044, 23.416], [0.973, 5.734, 19.207], [6.375, 5.187, 19.473], [3.65, 0.499, 17.595], [2.291, 7.046, 15.576], [7.832, 7.685, 14.199], [3.822, 5.384, 15.544], [6.717, 5.924, 13.142], [3.418, 7.553, 10.035], [2.321, 3.664, 13.116], [2.621, 3.861, 18.243], [-0.444, 5.623, 17.193], [0.107, 4.266, 14.078], [3.2, 5.69, 11.651], [4.004, 2.666, 13.225], [7.948, -0.282, 15.376], [8.813, 7.381, 17.792], [10.268, 6.507, 14.809], [9.3, 3.758, 15.666], [5.071, 4.302, 14.954], [1.335, 4.947, 15.89], [0.919, 0.432, 14.431], [9.943, 9.13, 14.66]]}, "notes_on_the_results": {"known_limit": "Where our DFT code holds a lanthanide's 4f shell in the core, it uses pslibrary's PAW files with an added f projector. That projector was set by agreement with VASP, so a repeat in VASP isn't wholly independent. "}, "run_times": ["melt and quench of 2 cells with the learned potential PET-MAD, 64 runs (164 atoms): 2,226 to 5,604 s each on 4 vCPUs (AMD EPYC, Intel Xeon).", "r²SCAN relaxation in our DFT code, 128 runs (164 atoms): 126 to 999 s each on 16 vCPUs (AMD EPYC, Intel Xeon).", "HSE06 single point in our DFT code, 4 runs (164 atoms): 630 to 1,630 s each on 16 vCPUs (AMD EPYC, Intel Xeon)."]}